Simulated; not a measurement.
{"formula": "Mg2Al7", "space_group": "P-31m", "property": "plasma frequency and Fermi velocity", "method": {"name": "r²SCAN", "program": "The DFT code and BoltzTraP2 26.3.1", "known_error": "In our tests on 28 metals, its plasma frequencies missed the measured ones by 13% in the median and were mostly too high, most of all in the magnets Fe and FeSn, at 1.7 and 2.6 times the measured."}, "notes": ["BoltzTraP2 interpolated the bands from 2662 irreducible k-points. The sums over the Fermi surface are at 300 K, without spin–orbit coupling. The plasma frequency is Drude's, unscreened. All electrons are taken to have one mean free path λ, which isn't calculated. Correlations that make electrons heavier are left out."], "structure": {"cell": {"a": 5.027, "c": 7.106}, "sites": [["Mg", "2c", "1/3", "2/3", 0], ["Al", "1a", 0, 0, 0], ["Al", "6k", 0.329, 0, 0.3404]], "relaxed_in": "r²SCAN", "starting_structure": "a calculated one from the Alexandria database"}, "values": {"plasma_frequency_eV": 9.61, "rms_fermi_velocity_1e5_m_per_s": 12.6, "resistivity_times_mean_free_path_1e-16_ohm_m2": 7.02, "lowest_plasma_frequency_eV": 9.55, "highest_plasma_frequency_eV": 9.64, "resistivity_times_mean_free_path_along_best_axis_1e-16_ohm_m2": 6.88, "resistivity_times_mean_free_path_along_worst_axis_1e-16_ohm_m2": 7.09}, "ground_state": {"method": "r²SCAN", "program": "dft", "energy_above_hull_meV_per_atom": 38, "magnetic_order": "none"}, "notes_on_the_results": {"notes": ["The plasma frequency is 9.64 eV in the ab plane and 9.55 along c, with a root mean square of 9.61. On their own k-mesh, these sums have 0.39 states per eV and atom at the Fermi level.", "The resistivity times λ is 7.09 × 10⁻¹⁶ Ω m² in the ab plane and 6.88 along c, with a harmonic mean of 7.02."]}, "run_times": {"this_property": ["r²SCAN single point with band energies (9 atoms, 384 k-points, bands at 69 k-points): 9 s on 4 vCPUs (AMD EPYC).", "r²SCAN single point with band energies, 8 runs (9 atoms, 384 k-points): from 6 s (bands at 182 k-points) to 19 s (bands at 2,662 k-points) on 16 vCPUs (AMD EPYC), summing to 78 s.", "BoltzTraP2, band interpolation and Boltzmann transport, 5 runs (9 atoms, 6 bands): from 12 s (69 irreducible k-points) to 49 s (2,662 irreducible k-points) on 4 vCPUs (AMD EPYC), summing to 1.9 min.", "Together these used 29 vCPU-minutes."]}}